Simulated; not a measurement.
{"formula": "LaIr2Zn2", "space_group": "P4/mmm", "property": "orbital make-up of the electronic states", "method": {"name": "r²SCAN, with Löwdin's projections of the states", "program": "our DFT code", "known_error": "In our tests on 61 crystals, our DFT code and VASP agreed within 0.05 eV on a centre and 1 point on a share nine times in ten, but another choice of orbitals often changes a share by 10 to 60% of itself, and typically moves a centre by 0.1 eV, or by 0.3 for an early metal's d and 0.7 for a metal's p."}, "notes": ["Our DFT code projects the states on free atoms' orbitals, made orthogonal by Löwdin's method, and our own script averages over energy, so counts and shares are approximate.", "A shell's centre is the mean energy of the middle 80% of its filled states, over all its element's atoms, and its marks are the means around their 10% and 90% points. Its count includes its share of the bonds, so a formally empty shell has one too.", "In our tests against measurement (in arXiv:1505.05245 and arXiv:2007.11150), r²SCAN put the d states of Zn and Cd 1.6 to 3.2 eV too high.", "Energies are from the Fermi level, and states are counted down to −12 eV, or −17 for La 5d and Zn 3d. A shell may have gaps between its marks, so its centre is a mean and needn't be a level. Weight in a distant band can pull a mark far out, and the centre too.", "Densities of states are of both spins, and are converged to about 5%, except beside narrow peaks and in dips. Those at the Fermi level are averaged over about 0.1 eV, so beside a steep edge they take in its tail.", "The rest of the states lies in shells that aren't named, such as most elements' outer s, or in no orbital, as between the atoms. Most metals' empty p shells aren't projected on, so their neighbours' counts and shares take in part of that weight.", "The d shell of La is wide enough to take in part of the neighbours' states, so its weight in the filled states and at the Fermi level can be too high.", "The f shell of La is empty in the free atom, so its count is mixed in from other states, and its weight in the filled states and at the Fermi level depends much on the projection.", "These states are calculated without spin–orbit coupling, which would split Ir 5d."], "structure": {"cell": {"a": 4.098, "c": 5.63}, "sites": [["La", "1a", 0, 0, 0], ["Ir", "2h", 0.5, 0.5, 0.2246], ["Zn", "2e", 0, 0.5, 0.5]], "relaxed_in": "r²SCAN", "starting_structure": "a calculated one from the Alexandria database"}, "values": {"filled_shells": {"La 5d": {"electrons_per_atom": 2.2, "centre_eV": -2.95, "lower_mark_eV": -5.8, "upper_mark_eV": -0.9}, "La 4f": {"electrons_per_atom": 0.2, "centre_eV": -2.03, "lower_mark_eV": -4.1, "upper_mark_eV": -0.5}, "Ir 5d": {"electrons_per_atom": 8.3, "centre_eV": -2.54, "lower_mark_eV": -4.6, "upper_mark_eV": -0.9}, "Zn 3d": {"electrons_per_atom": 10.0, "centre_eV": -7.25, "lower_mark_eV": -7.6, "upper_mark_eV": -6.7}}, "states_at_the_fermi_level_per_eV_per_atom": 0.46, "mean_states_per_eV_per_atom_in_ranges_from_the_fermi_level": {"−1.5 to 0 eV": 0.66, "−0.3 to 0 eV": 0.53, "0 to 0.3 eV": 0.39, "0 to 1.5 eV": 0.54}, "shares_at_the_fermi_level_percent": {"Ir 5d": 50, "La 5d": 17, "La 4f": 2, "Zn 3d": 1, "the rest": 30}, "states_at_the_fermi_level_per_eV_per_atom_of_its_element": {"La 5d": 0.4, "La 4f": 0.043, "Ir 5d": 0.57, "Zn 3d": 0.017}}, "ground_state": {"method": "r²SCAN", "program": "our DFT code", "energy_above_hull_meV_per_atom": 40, "magnetic_order": "none"}, "notes_on_the_results": {"notes": ["Within 1.5 eV of the Fermi level the density of states, per eV and atom and averaged over about 0.1 eV, is highest (1.24) at the lower end of that range. Within 1.5 eV of the Fermi level it is lowest (0.38) at +0.20 eV."]}, "run_times": {"this_property": ["Our DFT code, r²SCAN single point with density of states (5 atoms, 567 k-points, 3,072-point k-mesh for the density of states): 28 s on 4 vCPUs (AMD EPYC)."]}}